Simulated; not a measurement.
{"material": "amorphous HoYO₃ on 4H-SiC", "family": "amorphous insulators on GaN and silicon carbide", "design": {"channel": "4H-SiC", "host": "Ho", "guest": "Y", "share": 0.5, "nitrogen": 0}, "what": "one periodic stack of partly crystallised HoYO₃ and 4H-SiC(0001), with two interfaces", "formula": "Ho18Y18C120H24O66Si120", "method": "Quenched from the melt with the learned potential PET-MAD, and partly relaxed in r²SCAN (our DFT code) with the channel's inner planes held. The barriers use this stack's line-up, HSE06 edges for the channel, and dielectric-dependent PBE0 edges for the vibrating glass. The channel is two mirrored halves, whose backs are capped with hydrogen and face each other across a gap.", "check_against_measurements": {"summary": "Barriers for holes were compared with 18 photoemission values from three groups, mostly of simple oxides on GaN. A change of insulator within one group's values was 0.63 eV off, against 1.03 eV for predicting no change, but among the metal oxides alone it was hardly better than predicting no change. Barriers for electrons failed the same check (1.6 eV off, no better than no change), and oxynitrides, the interface's own dipole and the other properties are unchecked.", "properties": {"barrier for holes": {"bar": "missed, with an error in a change of 0.63 eV, where 0.5 was allowed and predicting no change gives 1.03", "least_change_taken_as_resolved": "0.65 eV"}}, "failed": {"barrier for electrons": "an error in a change of 1.63 eV, against a bar of 0.50 and 1.60 for predicting no change"}}, "known_limit": "Against 12 measured cases on GaN and SiC, ten of this method's conduction edges were within about 0.8 eV, as often high as low. MgO's was about 3 eV too low, and that of an oxide of Al and Ti 1.5 eV too high. So a change in the barrier for electrons between insulators was no better than predicting none. Where our DFT code holds a lanthanide's 4f shell in the core, it uses pslibrary's PAW files with an added f projector. That projector was set by agreement with VASP, so a repeat in VASP isn't wholly independent.", "caveats": ["The learned potential treated Ho as Y. DFT has Ho with its 4f shell in the core, so the edges leave out any 4f levels.", "By our own rule, a cell is partly crystallised if its cations' strongest Bragg peak is over half a perfect crystal's. Glassy ones have 0.15 to 0.4 of it, and some lie between.", "The hybrid's gaps of these glasses can miss those of real films by about 2 eV either way. Silica's is 9.9 eV against a measured 8.9 (Afanas'ev and Stesmans, 2000), and MgO's barriers on GaN are 2.3 eV for holes and 0.1 for electrons, against a measured 1.2 and 2.8 (Supardan and colleagues, 2019)."], "caution": "Some of these results are doubtful; see the notes after them.", "quench_ps": 13.8, "partly_crystallised": true, "strongest_bragg_peak_of_the_cations": 0.651, "barriers_ev": {"electrons": -0.461, "holes": 2.986}, "r2scan_gap_at_one_k_point_ev": 1.895, "largest_force_left_ev_angstrom": 0.095, "structure_from_learned_potential": {"lattice_angstrom": [[9.228, 5.328, 0.0], [-9.228, 5.328, 0.0], [0.0, 0.0, 45.079]], "sites_fractional": [["Si", 0.9978, 0.5015, 0.6087], ["Si", 0.1696, 0.8387, 0.6065], ["Si", 0.0036, 0.0032, 0.6085], ["Si", 0.1661, 0.3352, 0.6076], ["Si", 0.3328, 0.6656, 0.6073], ["Si", 0.3344, 0.1679, 0.6063], ["Si", 0.4965, 0.4981, 0.6088], ["Si", 0.668, 0.8328, 0.6084], ["Si", 0.5016, 0.9973, 0.6076], ["Si", 0.6646, 0.335, 0.6075], ["Si", 0.8333, 0.6674, 0.6084], ["Si", 0.8332, 0.1661, 0.6109], ["C", 0.1657, 0.6671, 0.5943], ["C", 0.3372, 0.0022, 0.5931], ["C", 0.1676, 0.1689, 0.5936], ["C", 0.3329, 0.4999, 0.5936], ["C", 0.501, 0.8313, 0.5938], ["C", 0.4995, 0.3351, 0.5934], ["C", 0.6654, 0.6651, 0.5948], ["C", 0.834, 0.0014, 0.5951], ["C", 0.6681, 0.1672, 0.595], ["C", 0.8333, 0.5014, 0.5941], ["C", 0.9995, 0.8343, 0.594], ["C", 0.9974, 0.3336, 0.5952], ["Si", 0.1661, 0.6663, 0.5522], ["Si", 0.3342, 0.0005, 0.5517], ["Si", 0.1665, 0.167, 0.552], ["Si", 0.3335, 0.4999, 0.552], ["Si", 0.5003, 0.8329, 0.552], ["Si", 0.4999, 0.334, 0.5519], ["Si", 0.6663, 0.6663, 0.5525], ["Si", 0.8333, 0.0006, 0.5528], ["Si", 0.6673, 0.1667, 0.5526], ["Si", 0.8335, 0.5004, 0.5522], ["Si", 0.9994, 0.8334, 0.5522], ["Si", 0.9989, 0.333, 0.5527], ["C", 0.1667, 0.5, 0.5382], ["C", 0.3333, 0.8333, 0.5382], ["C", 0.1667, 1.0, 0.5382], ["C", 0.3333, 0.3333, 0.5382], ["C", 0.5, 0.6667, 0.5382], ["C", 0.5, 0.1667, 0.5382], ["C", 0.6667, 0.5, 0.5382], ["C", 0.8333, 0.8333, 0.5382], ["C", 0.6667, 1.0, 0.5382], ["C", 0.8333, 0.3333, 0.5382], ["C", 0.0, 0.6667, 0.5382], ["C", 0.0, 0.1667, 0.5382], ["Si", 0.1667, 0.5, 0.4962], ["Si", 0.3333, 0.8333, 0.4962], ["Si", 0.1667, 1.0, 0.4962], ["Si", 0.3333, 0.3333, 0.4962], ["Si", 0.5, 0.6667, 0.4962], ["Si", 0.5, 0.1667, 0.4962], ["Si", 0.6667, 0.5, 0.4962], ["Si", 0.8333, 0.8333, 0.4962], ["Si", 0.6667, 1.0, 0.4962], ["Si", 0.8333, 0.3333, 0.4962], ["Si", 0.0, 0.6667, 0.4962], ["Si", 0.0, 0.1667, 0.4962], ["C", 0.1667, 0.6667, 0.4822], ["C", 0.3333, 0.0, 0.4822], ["C", 0.1667, 0.1667, 0.4822], ["C", 0.3333, 0.5, 0.4822], ["C", 0.5, 0.8333, 0.4822], ["C", 0.5, 0.3333, 0.4822], ["C", 0.6667, 0.6667, 0.4822], ["C", 0.8333, 0.0, 0.4822], ["C", 0.6667, 0.1667, 0.4822], ["C", 0.8333, 0.5, 0.4822], ["C", 0.0, 0.8333, 0.4822], ["C", 0.0, 0.3333, 0.4822], ["Si", 0.1667, 0.6667, 0.4403], ["Si", 0.3333, 0.0, 0.4403], ["Si", 0.1667, 0.1667, 0.4403], ["Si", 0.3333, 0.5, 0.4403], ["Si", 0.5, 0.8333, 0.4403], ["Si", 0.5, 0.3333, 0.4403], ["Si", 0.6667, 0.6667, 0.4403], ["Si", 0.8333, 0.0, 0.4403], ["Si", 0.6667, 0.1667, 0.4403], ["Si", 0.8333, 0.5, 0.4403], ["Si", 0.0, 0.8333, 0.4403], ["Si", 0.0, 0.3333, 0.4403], ["C", 1.0, 0.5, 0.4265], ["C", 0.1667, 0.8333, 0.4265], ["C", 0.0, 0.0, 0.4265], ["C", 0.1667, 0.3333, 0.4265], ["C", 0.3333, 0.6667, 0.4265], ["C", 0.3333, 0.1667, 0.4265], ["C", 0.5, 0.5, 0.4265], ["C", 0.6667, 0.8333, 0.4265], ["C", 0.5, 1.0, 0.4265], ["C", 0.6667, 0.3333, 0.4265], ["C", 0.8333, 0.6667, 0.4265], ["C", 0.8333, 0.1667, 0.4265], ["Si", 1.0, 0.5, 0.3845], ["Si", 0.1667, 0.8333, 0.3845], ["Si", 0.0, 0.0, 0.3845], ["Si", 0.1667, 0.3333, 0.3845], ["Si", 0.3333, 0.6667, 0.3845], ["Si", 0.3333, 0.1667, 0.3845], ["Si", 0.5, 0.5, 0.3845], ["Si", 0.6667, 0.8333, 0.3845], ["Si", 0.5, 1.0, 0.3845], ["Si", 0.6667, 0.3333, 0.3845], ["Si", 0.8333, 0.6667, 0.3845], ["Si", 0.8333, 0.1667, 0.3845], ["C", 0.1667, 0.6667, 0.3705], ["C", 0.3333, 0.0, 0.3705], ["C", 0.1667, 0.1667, 0.3705], ["C", 0.3333, 0.5, 0.3705], ["C", 0.5, 0.8333, 0.3705], ["C", 0.5, 0.3333, 0.3705], ["C", 0.6667, 0.6667, 0.3705], ["C", 0.8333, 0.0, 0.3705], ["C", 0.6667, 0.1667, 0.3705], ["C", 0.8333, 0.5, 0.3705], ["C", 0.0, 0.8333, 0.3705], ["C", 0.0, 0.3333, 0.3705], ["H", 0.1667, 0.6667, 0.3468], ["H", 0.3333, 0.0, 0.3468], ["H", 0.1667, 0.1667, 0.3468], ["H", 0.3333, 0.5, 0.3468], ["H", 0.5, 0.8333, 0.3468], ["H", 0.5, 0.3333, 0.3468], ["H", 0.6667, 0.6667, 0.3468], ["H", 0.8333, 0.0, 0.3468], ["H", 0.6667, 0.1667, 0.3468], ["H", 0.8333, 0.5, 0.3468], ["H", 0.0, 0.8333, 0.3468], ["H", 0.0, 0.3333, 0.3468], ["Si", 0.9994, 0.5031, 0.9986], ["Si", 0.1701, 0.8364, 0.9982], ["Si", 0.9977, 0.9972, 0.9995], ["Si", 0.1634, 0.3348, 0.9986], ["Si", 0.3322, 0.6682, 0.9983], ["Si", 0.333, 0.1702, 0.9984], ["Si", 0.4993, 0.5033, 0.0003], ["Si", 0.6634, 0.8322, 0.0001], ["Si", 0.504, 0.9996, 0.9997], ["Si", 0.667, 0.3326, 0.0012], ["Si", 0.8267, 0.6628, 0.9997], ["Si", 0.833, 0.1668, 0.001], ["C", 0.1666, 0.6692, 0.0127], ["C", 0.3352, 0.0034, 0.0124], ["C", 0.1653, 0.1669, 0.0126], ["C", 0.3307, 0.5003, 0.0132], ["C", 0.4982, 0.8323, 0.0142], ["C", 0.4988, 0.3343, 0.0133], ["C", 0.6653, 0.6675, 0.0145], ["C", 0.8325, 0.999, 0.0139], ["C", 0.6666, 0.1664, 0.0147], ["C", 0.8325, 0.5005, 0.0141], ["C", 0.9992, 0.8308, 0.0126], ["C", 0.9993, 0.3358, 0.0136], ["Si", 0.1667, 0.6673, 0.0551], ["Si", 0.3335, 0.0005, 0.0551], ["Si", 0.1666, 0.1668, 0.0552], ["Si", 0.3326, 0.5002, 0.0553], ["Si", 0.4994, 0.8329, 0.0557], ["Si", 0.4993, 0.3332, 0.0556], ["Si", 0.6665, 0.6669, 0.056], ["Si", 0.8332, 0.9997, 0.0558], ["Si", 0.6666, 0.1664, 0.0561], ["Si", 0.8335, 0.5003, 0.0558], ["Si", 0.0, 0.8326, 0.0552], ["Si", 0.0002, 0.3342, 0.0555], ["C", 0.1667, 0.5, 0.0697], ["C", 0.3333, 0.8333, 0.0697], ["C", 0.1667, 1.0, 0.0697], ["C", 0.3333, 0.3333, 0.0697], ["C", 0.5, 0.6667, 0.0697], ["C", 0.5, 0.1667, 0.0697], ["C", 0.6667, 0.5, 0.0697], ["C", 0.8333, 0.8333, 0.0697], ["C", 0.6667, 1.0, 0.0697], ["C", 0.8333, 0.3333, 0.0697], ["C", 0.0, 0.6667, 0.0697], ["C", 0.0, 0.1667, 0.0697], ["Si", 0.1667, 0.5, 0.1117], ["Si", 0.3333, 0.8333, 0.1117], ["Si", 0.1667, 1.0, 0.1117], ["Si", 0.3333, 0.3333, 0.1117], ["Si", 0.5, 0.6667, 0.1117], ["Si", 0.5, 0.1667, 0.1117], ["Si", 0.6667, 0.5, 0.1117], ["Si", 0.8333, 0.8333, 0.1117], ["Si", 0.6667, 1.0, 0.1117], ["Si", 0.8333, 0.3333, 0.1117], ["Si", 0.0, 0.6667, 0.1117], ["Si", 0.0, 0.1667, 0.1117], ["C", 0.1667, 0.6667, 0.1257], ["C", 0.3333, 0.0, 0.1257], ["C", 0.1667, 0.1667, 0.1257], ["C", 0.3333, 0.5, 0.1257], ["C", 0.5, 0.8333, 0.1257], ["C", 0.5, 0.3333, 0.1257], ["C", 0.6667, 0.6667, 0.1257], ["C", 0.8333, 0.0, 0.1257], ["C", 0.6667, 0.1667, 0.1257], ["C", 0.8333, 0.5, 0.1257], ["C", 0.0, 0.8333, 0.1257], ["C", 0.0, 0.3333, 0.1257], ["Si", 0.1667, 0.6667, 0.1676], ["Si", 0.3333, 0.0, 0.1676], ["Si", 0.1667, 0.1667, 0.1676], ["Si", 0.3333, 0.5, 0.1676], ["Si", 0.5, 0.8333, 0.1676], ["Si", 0.5, 0.3333, 0.1676], ["Si", 0.6667, 0.6667, 0.1676], ["Si", 0.8333, 0.0, 0.1676], ["Si", 0.6667, 0.1667, 0.1676], ["Si", 0.8333, 0.5, 0.1676], ["Si", 0.0, 0.8333, 0.1676], ["Si", 0.0, 0.3333, 0.1676], ["C", 1.0, 0.5, 0.1814], ["C", 0.1667, 0.8333, 0.1814], ["C", 0.0, 0.0, 0.1814], ["C", 0.1667, 0.3333, 0.1814], ["C", 0.3333, 0.6667, 0.1814], ["C", 0.3333, 0.1667, 0.1814], ["C", 0.5, 0.5, 0.1814], ["C", 0.6667, 0.8333, 0.1814], ["C", 0.5, 1.0, 0.1814], ["C", 0.6667, 0.3333, 0.1814], ["C", 0.8333, 0.6667, 0.1814], ["C", 0.8333, 0.1667, 0.1814], ["Si", 1.0, 0.5, 0.2234], ["Si", 0.1667, 0.8333, 0.2234], ["Si", 0.0, 0.0, 0.2234], ["Si", 0.1667, 0.3333, 0.2234], ["Si", 0.3333, 0.6667, 0.2234], ["Si", 0.3333, 0.1667, 0.2234], ["Si", 0.5, 0.5, 0.2234], ["Si", 0.6667, 0.8333, 0.2234], ["Si", 0.5, 1.0, 0.2234], ["Si", 0.6667, 0.3333, 0.2234], ["Si", 0.8333, 0.6667, 0.2234], ["Si", 0.8333, 0.1667, 0.2234], ["C", 0.1667, 0.6667, 0.2374], ["C", 0.3333, 0.0, 0.2374], ["C", 0.1667, 0.1667, 0.2374], ["C", 0.3333, 0.5, 0.2374], ["C", 0.5, 0.8333, 0.2374], ["C", 0.5, 0.3333, 0.2374], ["C", 0.6667, 0.6667, 0.2374], ["C", 0.8333, 0.0, 0.2374], ["C", 0.6667, 0.1667, 0.2374], ["C", 0.8333, 0.5, 0.2374], ["C", 0.0, 0.8333, 0.2374], ["C", 0.0, 0.3333, 0.2374], ["H", 0.1667, 0.6667, 0.2611], ["H", 0.3333, 0.0, 0.2611], ["H", 0.1667, 0.1667, 0.2611], ["H", 0.3333, 0.5, 0.2611], ["H", 0.5, 0.8333, 0.2611], ["H", 0.5, 0.3333, 0.2611], ["H", 0.6667, 0.6667, 0.2611], ["H", 0.8333, 0.0, 0.2611], ["H", 0.6667, 0.1667, 0.2611], ["H", 0.8333, 0.5, 0.2611], ["H", 0.0, 0.8333, 0.2611], ["H", 0.0, 0.3333, 0.2611], ["O", 0.6602, 0.7972, 0.7013], ["Ho", 0.2791, 0.7611, 0.8616], ["Ho", 0.0517, 0.7853, 0.8029], ["O", 0.6706, 0.3302, 0.9648], ["O", 0.0788, 0.509, 0.8543], ["O", 0.6694, 0.8297, 0.6452], ["Ho", 0.4817, 0.9333, 0.7976], ["O", 0.7415, 0.48, 0.7063], ["O", 0.8111, 0.6525, 0.9631], ["Y", 0.6203, 0.4452, 0.9321], ["O", 0.7648, 0.3016, 0.8481], ["O", 0.1792, 0.8556, 0.6423], ["O", 0.8336, 0.6662, 0.6452], ["O", 0.3275, 0.4264, 0.8148], ["Y", 0.8402, 0.3309, 0.9353], ["O", 0.1562, 0.3305, 0.9623], ["O", 0.3552, 0.6219, 0.7074], ["Y", 0.655, 0.6003, 0.6794], ["Y", 0.3724, 0.4829, 0.7438], ["O", 0.4692, 0.4256, 0.7063], ["Ho", 0.0272, 0.7177, 0.6744], ["O", 0.9549, 0.8434, 0.6993], ["Ho", 0.5314, 0.1486, 0.8634], ["O", 0.1474, 0.1885, 0.7661], ["O", 0.6283, 0.6187, 0.8431], ["O", 0.5139, 0.9994, 0.9637], ["O", 0.5138, 0.1476, 0.8017], ["O", 0.1441, 0.3244, 0.7054], ["Ho", 0.2593, 0.7276, 0.7368], ["Y", 0.8951, 0.552, 0.7431], ["O", 0.721, 0.0303, 0.7881], ["O", 0.1346, 0.015, 0.8135], ["O", 0.0127, 0.0129, 0.6443], ["O", 0.0532, 0.7708, 0.8528], ["O", 0.5111, 0.3875, 0.7692], ["O", 0.0614, 0.9886, 0.9095], ["O", 0.8715, 0.1867, 0.9055], ["O", 0.5146, 0.9296, 0.847], ["O", 0.4866, 0.4894, 0.6454], ["O", 0.3174, 0.9621, 0.8857], ["Ho", 0.6786, 0.8774, 0.7481], ["Ho", 0.3887, 0.0357, 0.9345], ["O", 0.3352, 0.1772, 0.9607], ["Ho", 0.6583, 0.5996, 0.7963], ["O", 0.5822, 0.1561, 0.6972], ["Ho", 0.4813, 0.6615, 0.9324], ["Y", 0.3676, 0.0289, 0.6735], ["O", 0.4733, 0.8887, 0.75], ["O", 0.9909, 0.9862, 0.963], ["Y", 0.3383, 0.2275, 0.8015], ["Y", 0.6475, 0.8226, 0.8617], ["O", 0.9918, 0.5037, 0.9625], ["Ho", 0.295, 0.2931, 0.6753], ["Ho", 0.8871, 0.5397, 0.8601], ["O", 0.6618, 0.3423, 0.6434], ["Y", 0.96, 0.247, 0.8626], ["O", 0.853, 0.8251, 0.7813], ["Ho", 0.1739, 0.4978, 0.8086], ["Ho", 0.4844, 0.8061, 0.6759], ["O", 0.9771, 0.2811, 0.8055], ["Y", 0.5352, 0.2831, 0.7279], ["Y", 0.1472, 0.024, 0.8651], ["Ho", 0.8609, 0.9769, 0.6778], ["O", 0.3308, 0.6587, 0.6437], ["O", 0.0911, 0.7861, 0.7536], ["O", 0.1795, 0.8505, 0.9609], ["O", 0.1632, 0.2576, 0.8771], ["O", 0.337, 0.6719, 0.9624], ["O", 0.8536, 0.548, 0.7976], ["O", 0.5003, 0.9813, 0.6437], ["Y", 0.7615, 0.2712, 0.7983], ["O", 0.9938, 0.5059, 0.646], ["O", 0.3814, 0.2237, 0.85], ["Y", 0.0101, 0.277, 0.7448], ["O", 0.252, 0.7473, 0.8095], ["O", 0.5077, 0.5132, 0.9641], ["O", 0.8801, 0.0142, 0.848], ["O", 0.2735, 0.816, 0.6927], ["Y", 0.9388, 0.0471, 0.8019], ["Y", 0.206, 0.2347, 0.9281], ["O", 0.8292, 0.1633, 0.9647], ["O", 0.4239, 0.4274, 0.9108], ["O", 0.8211, 0.3258, 0.7509], ["O", 0.5733, 0.2284, 0.9091], ["O", 0.8994, 0.0489, 0.7277], ["O", 0.2923, 0.1244, 0.7101], ["O", 0.3361, 0.1687, 0.6426], ["O", 0.8443, 0.543, 0.9069], ["O", 0.8332, 0.1658, 0.6482], ["Ho", 0.1675, 0.5041, 0.6766], ["O", 0.1699, 0.3455, 0.6438], ["Y", 0.8271, 0.9954, 0.9347], ["Y", 0.9874, 0.7786, 0.9346], ["Y", 0.3876, 0.4418, 0.8636], ["O", 0.5392, 0.6665, 0.7679], ["O", 0.0296, 0.5483, 0.7073], ["O", 0.6895, 0.8091, 0.9064], ["Ho", 0.7799, 0.3147, 0.6758], ["Ho", 0.0827, 0.9875, 0.7355], ["O", 0.405, 0.6605, 0.8785], ["O", 0.6583, 0.8294, 0.9638], ["O", 0.1809, 0.5066, 0.7602]]}, "structure_after_r2scan": {"lattice_angstrom": [[9.228, 5.328, 0.0], [-9.228, 5.328, 0.0], [0.0, 0.0, 45.079]], "sites_fractional": [["Si", 0.9976, 0.4986, 0.6088], ["Si", 0.1685, 0.8359, 0.6067], ["Si", 0.0039, 0.0012, 0.6088], ["Si", 0.1662, 0.3327, 0.6077], ["Si", 0.3316, 0.6629, 0.6074], ["Si", 0.3343, 0.1654, 0.6064], ["Si", 0.4957, 0.4957, 0.6088], ["Si", 0.6675, 0.8305, 0.6084], ["Si", 0.5011, 0.9947, 0.6078], ["Si", 0.6642, 0.3332, 0.6079], ["Si", 0.8334, 0.6652, 0.6083], ["Si", 0.8329, 0.1634, 0.6109], ["C", 0.1652, 0.6651, 0.5945], ["C", 0.3365, 0.9997, 0.5934], ["C", 0.1675, 0.1669, 0.5938], ["C", 0.3323, 0.4981, 0.5937], ["C", 0.5003, 0.8292, 0.594], ["C", 0.4993, 0.333, 0.5937], ["C", 0.6653, 0.6632, 0.595], ["C", 0.834, 0.9992, 0.5954], ["C", 0.6674, 0.1654, 0.5955], ["C", 0.8329, 0.499, 0.5943], ["C", 0.9994, 0.8327, 0.5942], ["C", 0.9977, 0.3313, 0.5954], ["Si", 0.166, 0.6659, 0.5522], ["Si", 0.3342, 0.0001, 0.5518], ["Si", 0.1666, 0.1667, 0.5521], ["Si", 0.3334, 0.4995, 0.552], ["Si", 0.5001, 0.8324, 0.5521], ["Si", 0.4999, 0.3336, 0.552], ["Si", 0.6662, 0.6658, 0.5525], ["Si", 0.8334, 0.0002, 0.5528], ["Si", 0.6671, 0.1664, 0.5527], ["Si", 0.8335, 0.4999, 0.5523], ["Si", 0.9994, 0.8332, 0.5522], ["Si", 0.9989, 0.3326, 0.5527], ["C", 0.1667, 0.5, 0.5382], ["C", 0.3333, 0.8333, 0.5382], ["C", 0.1667, 1.0, 0.5382], ["C", 0.3333, 0.3333, 0.5382], ["C", 0.5, 0.6667, 0.5382], ["C", 0.5, 0.1667, 0.5382], ["C", 0.6667, 0.5, 0.5382], ["C", 0.8333, 0.8333, 0.5382], ["C", 0.6667, 1.0, 0.5382], ["C", 0.8333, 0.3333, 0.5382], ["C", 0.0, 0.6667, 0.5382], ["C", 0.0, 0.1667, 0.5382], ["Si", 0.1667, 0.5, 0.4962], ["Si", 0.3333, 0.8333, 0.4962], ["Si", 0.1667, 1.0, 0.4962], ["Si", 0.3333, 0.3333, 0.4962], ["Si", 0.5, 0.6667, 0.4962], ["Si", 0.5, 0.1667, 0.4962], ["Si", 0.6667, 0.5, 0.4962], ["Si", 0.8333, 0.8333, 0.4962], ["Si", 0.6667, 1.0, 0.4962], ["Si", 0.8333, 0.3333, 0.4962], ["Si", 0.0, 0.6667, 0.4962], ["Si", 0.0, 0.1667, 0.4962], ["C", 0.1667, 0.6667, 0.4822], ["C", 0.3333, 0.0, 0.4822], ["C", 0.1667, 0.1667, 0.4822], ["C", 0.3333, 0.5, 0.4822], ["C", 0.5, 0.8333, 0.4822], ["C", 0.5, 0.3333, 0.4822], ["C", 0.6667, 0.6667, 0.4822], ["C", 0.8333, 0.0, 0.4822], ["C", 0.6667, 0.1667, 0.4822], ["C", 0.8333, 0.5, 0.4822], ["C", 0.0, 0.8333, 0.4822], ["C", 0.0, 0.3333, 0.4822], ["Si", 0.1667, 0.6667, 0.4403], ["Si", 0.3333, 0.0, 0.4403], ["Si", 0.1667, 0.1667, 0.4403], ["Si", 0.3333, 0.5, 0.4403], ["Si", 0.5, 0.8333, 0.4403], ["Si", 0.5, 0.3333, 0.4403], ["Si", 0.6667, 0.6667, 0.4403], ["Si", 0.8333, 0.0, 0.4403], ["Si", 0.6667, 0.1667, 0.4403], ["Si", 0.8333, 0.5, 0.4403], ["Si", 0.0, 0.8333, 0.4403], ["Si", 0.0, 0.3333, 0.4403], ["C", 1.0, 0.5, 0.4265], ["C", 0.1667, 0.8333, 0.4265], ["C", 0.0, 0.0, 0.4265], ["C", 0.1667, 0.3333, 0.4265], ["C", 0.3333, 0.6667, 0.4265], ["C", 0.3333, 0.1667, 0.4265], ["C", 0.5, 0.5, 0.4265], ["C", 0.6667, 0.8333, 0.4265], ["C", 0.5, 1.0, 0.4265], ["C", 0.6667, 0.3333, 0.4265], ["C", 0.8333, 0.6667, 0.4265], ["C", 0.8333, 0.1667, 0.4265], ["Si", 1.0, 0.5, 0.3845], ["Si", 0.1667, 0.8333, 0.3845], ["Si", 0.0, 0.0, 0.3845], ["Si", 0.1667, 0.3333, 0.3845], ["Si", 0.3333, 0.6667, 0.3845], ["Si", 0.3333, 0.1667, 0.3845], ["Si", 0.5, 0.5, 0.3845], ["Si", 0.6667, 0.8333, 0.3845], ["Si", 0.5, 1.0, 0.3845], ["Si", 0.6667, 0.3333, 0.3845], ["Si", 0.8333, 0.6667, 0.3845], ["Si", 0.8333, 0.1667, 0.3845], ["C", 0.1667, 0.6667, 0.3705], ["C", 0.3333, 0.0, 0.3705], ["C", 0.1667, 0.1667, 0.3705], ["C", 0.3333, 0.5, 0.3705], ["C", 0.5, 0.8333, 0.3705], ["C", 0.5, 0.3333, 0.3705], ["C", 0.6667, 0.6667, 0.3705], ["C", 0.8333, 0.0, 0.3705], ["C", 0.6667, 0.1667, 0.3705], ["C", 0.8333, 0.5, 0.3705], ["C", 0.0, 0.8333, 0.3705], ["C", 0.0, 0.3333, 0.3705], ["H", 0.1667, 0.6667, 0.3468], ["H", 0.3333, 0.0, 0.3468], ["H", 0.1667, 0.1667, 0.3468], ["H", 0.3333, 0.5, 0.3468], ["H", 0.5, 0.8333, 0.3468], ["H", 0.5, 0.3333, 0.3468], ["H", 0.6667, 0.6667, 0.3468], ["H", 0.8333, 0.0, 0.3468], ["H", 0.6667, 0.1667, 0.3468], ["H", 0.8333, 0.5, 0.3468], ["H", 0.0, 0.8333, 0.3468], ["H", 0.0, 0.3333, 0.3468], ["Si", 0.0001, 0.5056, 0.9986], ["Si", 0.1702, 0.8359, 0.9995], ["Si", 0.0003, 0.0034, 0.9989], ["Si", 0.1657, 0.3366, 0.9985], ["Si", 0.3327, 0.6681, 0.9985], ["Si", 0.3347, 0.1696, 0.9988], ["Si", 0.5011, 0.5018, 0.0005], ["Si", 0.6607, 0.8298, 0.0011], ["Si", 0.5021, 0.9999, 0.9995], ["Si", 0.6689, 0.3331, 0.0013], ["Si", 0.8291, 0.6667, 0.9996], ["Si", 0.8311, 0.1655, 0.0014], ["C", 0.1669, 0.6683, 0.0132], ["C", 0.335, 0.0032, 0.013], ["C", 0.1677, 0.1693, 0.0127], ["C", 0.3329, 0.5011, 0.0132], ["C", 0.4973, 0.8331, 0.0143], ["C", 0.5005, 0.3338, 0.0134], ["C", 0.6659, 0.667, 0.0147], ["C", 0.832, 0.9984, 0.0138], ["C", 0.666, 0.1662, 0.0147], ["C", 0.8337, 0.5026, 0.0139], ["C", 0.0003, 0.8348, 0.0123], ["C", 0.9993, 0.3366, 0.0129], ["Si", 0.1667, 0.6667, 0.0553], ["Si", 0.3336, 0.0006, 0.0554], ["Si", 0.167, 0.1671, 0.0552], ["Si", 0.333, 0.5002, 0.0553], ["Si", 0.4991, 0.8331, 0.0558], ["Si", 0.4996, 0.333, 0.0557], ["Si", 0.6666, 0.6666, 0.0561], ["Si", 0.8331, 0.9993, 0.0558], ["Si", 0.6662, 0.1662, 0.0561], ["Si", 0.8337, 0.5006, 0.0557], ["Si", 0.9999, 0.8335, 0.0551], ["Si", 0.0002, 0.3345, 0.0553], ["C", 0.1667, 0.5, 0.0697], ["C", 0.3333, 0.8333, 0.0697], ["C", 0.1667, 1.0, 0.0697], ["C", 0.3333, 0.3333, 0.0697], ["C", 0.5, 0.6667, 0.0697], ["C", 0.5, 0.1667, 0.0697], ["C", 0.6667, 0.5, 0.0697], ["C", 0.8333, 0.8333, 0.0697], ["C", 0.6667, 1.0, 0.0697], ["C", 0.8333, 0.3333, 0.0697], ["C", 0.0, 0.6667, 0.0697], ["C", 0.0, 0.1667, 0.0697], ["Si", 0.1667, 0.5, 0.1117], ["Si", 0.3333, 0.8333, 0.1117], ["Si", 0.1667, 1.0, 0.1117], ["Si", 0.3333, 0.3333, 0.1117], ["Si", 0.5, 0.6667, 0.1117], ["Si", 0.5, 0.1667, 0.1117], ["Si", 0.6667, 0.5, 0.1117], ["Si", 0.8333, 0.8333, 0.1117], ["Si", 0.6667, 1.0, 0.1117], ["Si", 0.8333, 0.3333, 0.1117], ["Si", 0.0, 0.6667, 0.1117], ["Si", 0.0, 0.1667, 0.1117], ["C", 0.1667, 0.6667, 0.1257], ["C", 0.3333, 0.0, 0.1257], ["C", 0.1667, 0.1667, 0.1257], ["C", 0.3333, 0.5, 0.1257], ["C", 0.5, 0.8333, 0.1257], ["C", 0.5, 0.3333, 0.1257], ["C", 0.6667, 0.6667, 0.1257], ["C", 0.8333, 0.0, 0.1257], ["C", 0.6667, 0.1667, 0.1257], ["C", 0.8333, 0.5, 0.1257], ["C", 0.0, 0.8333, 0.1257], ["C", 0.0, 0.3333, 0.1257], ["Si", 0.1667, 0.6667, 0.1676], ["Si", 0.3333, 0.0, 0.1676], ["Si", 0.1667, 0.1667, 0.1676], ["Si", 0.3333, 0.5, 0.1676], ["Si", 0.5, 0.8333, 0.1676], ["Si", 0.5, 0.3333, 0.1676], ["Si", 0.6667, 0.6667, 0.1676], ["Si", 0.8333, 0.0, 0.1676], ["Si", 0.6667, 0.1667, 0.1676], ["Si", 0.8333, 0.5, 0.1676], ["Si", 0.0, 0.8333, 0.1676], ["Si", 0.0, 0.3333, 0.1676], ["C", 1.0, 0.5, 0.1814], ["C", 0.1667, 0.8333, 0.1814], ["C", 0.0, 0.0, 0.1814], ["C", 0.1667, 0.3333, 0.1814], ["C", 0.3333, 0.6667, 0.1814], ["C", 0.3333, 0.1667, 0.1814], ["C", 0.5, 0.5, 0.1814], ["C", 0.6667, 0.8333, 0.1814], ["C", 0.5, 1.0, 0.1814], ["C", 0.6667, 0.3333, 0.1814], ["C", 0.8333, 0.6667, 0.1814], ["C", 0.8333, 0.1667, 0.1814], ["Si", 1.0, 0.5, 0.2234], ["Si", 0.1667, 0.8333, 0.2234], ["Si", 0.0, 0.0, 0.2234], ["Si", 0.1667, 0.3333, 0.2234], ["Si", 0.3333, 0.6667, 0.2234], ["Si", 0.3333, 0.1667, 0.2234], ["Si", 0.5, 0.5, 0.2234], ["Si", 0.6667, 0.8333, 0.2234], ["Si", 0.5, 1.0, 0.2234], ["Si", 0.6667, 0.3333, 0.2234], ["Si", 0.8333, 0.6667, 0.2234], ["Si", 0.8333, 0.1667, 0.2234], ["C", 0.1667, 0.6667, 0.2374], ["C", 0.3333, 0.0, 0.2374], ["C", 0.1667, 0.1667, 0.2374], ["C", 0.3333, 0.5, 0.2374], ["C", 0.5, 0.8333, 0.2374], ["C", 0.5, 0.3333, 0.2374], ["C", 0.6667, 0.6667, 0.2374], ["C", 0.8333, 0.0, 0.2374], ["C", 0.6667, 0.1667, 0.2374], ["C", 0.8333, 0.5, 0.2374], ["C", 0.0, 0.8333, 0.2374], ["C", 0.0, 0.3333, 0.2374], ["H", 0.1667, 0.6667, 0.2611], ["H", 0.3333, 0.0, 0.2611], ["H", 0.1667, 0.1667, 0.2611], ["H", 0.3333, 0.5, 0.2611], ["H", 0.5, 0.8333, 0.2611], ["H", 0.5, 0.3333, 0.2611], ["H", 0.6667, 0.6667, 0.2611], ["H", 0.8333, 0.0, 0.2611], ["H", 0.6667, 0.1667, 0.2611], ["H", 0.8333, 0.5, 0.2611], ["H", 0.0, 0.8333, 0.2611], ["H", 0.0, 0.3333, 0.2611], ["O", 0.6555, 0.7812, 0.7012], ["Ho", 0.2777, 0.7399, 0.8598], ["Ho", 0.0488, 0.7669, 0.8034], ["O", 0.6784, 0.3309, 0.9648], ["O", 0.0739, 0.4837, 0.8538], ["O", 0.668, 0.8258, 0.6454], ["Ho", 0.4793, 0.9136, 0.7969], ["O", 0.7401, 0.4648, 0.7072], ["O", 0.8211, 0.6637, 0.9627], ["Y", 0.6014, 0.4153, 0.9311], ["O", 0.7614, 0.2746, 0.848], ["O", 0.1765, 0.8493, 0.6427], ["O", 0.8356, 0.6639, 0.6452], ["O", 0.3112, 0.3951, 0.8158], ["Y", 0.8452, 0.3251, 0.9357], ["O", 0.1621, 0.3358, 0.9622], ["O", 0.3536, 0.6135, 0.7067], ["Y", 0.6555, 0.5874, 0.6787], ["Y", 0.3754, 0.4777, 0.7425], ["O", 0.4694, 0.4144, 0.7057], ["Ho", 0.0263, 0.7059, 0.6736], ["O", 0.9497, 0.8267, 0.6989], ["Ho", 0.5288, 0.125, 0.864], ["O", 0.134, 0.1555, 0.7668], ["O", 0.6202, 0.5925, 0.8424], ["O", 0.5053, 0.9995, 0.9634], ["O", 0.5088, 0.125, 0.8], ["O", 0.151, 0.3207, 0.7064], ["Ho", 0.2565, 0.7141, 0.7361], ["Y", 0.8967, 0.5363, 0.743], ["O", 0.7181, 0.0103, 0.7877], ["O", 0.1316, 0.9938, 0.8153], ["O", 0.0146, 0.0104, 0.6448], ["O", 0.052, 0.7455, 0.853], ["O", 0.5069, 0.3727, 0.7694], ["O", 0.11, 0.9622, 0.9133], ["O", 0.8811, 0.1771, 0.9069], ["O", 0.5119, 0.9072, 0.8454], ["O", 0.4837, 0.4849, 0.6456], ["O", 0.3262, 0.9381, 0.8842], ["Ho", 0.6756, 0.8614, 0.7474], ["Ho", 0.3643, 0.0133, 0.934], ["O", 0.339, 0.174, 0.9609], ["Ho", 0.6588, 0.5807, 0.7963], ["O", 0.5791, 0.1445, 0.6973], ["Ho", 0.4738, 0.6433, 0.9339], ["Y", 0.3614, 0.0182, 0.6731], ["O", 0.4725, 0.8688, 0.7494], ["O", 0.9989, 0.0147, 0.9622], ["Y", 0.3332, 0.2056, 0.8016], ["Y", 0.6373, 0.7965, 0.8613], ["O", 0.9931, 0.5163, 0.9617], ["Ho", 0.2941, 0.2862, 0.6747], ["Ho", 0.8864, 0.5138, 0.8583], ["O", 0.6616, 0.3415, 0.6441], ["Y", 0.9574, 0.2221, 0.8632], ["O", 0.8525, 0.8024, 0.7826], ["Ho", 0.169, 0.476, 0.8086], ["Ho", 0.4829, 0.7981, 0.6752], ["O", 0.9758, 0.2604, 0.8049], ["Y", 0.5306, 0.2702, 0.7276], ["Y", 0.1561, 0.0028, 0.8668], ["Ho", 0.8567, 0.961, 0.6771], ["O", 0.3273, 0.6536, 0.644], ["O", 0.0923, 0.7736, 0.7542], ["O", 0.1795, 0.8416, 0.9627], ["O", 0.1562, 0.2224, 0.8779], ["O", 0.3349, 0.668, 0.9624], ["O", 0.8533, 0.5309, 0.8], ["O", 0.4992, 0.9763, 0.6442], ["Y", 0.7588, 0.2463, 0.7982], ["O", 0.9935, 0.5006, 0.6463], ["O", 0.3843, 0.203, 0.8498], ["Y", 0.0117, 0.2584, 0.7451], ["O", 0.249, 0.7283, 0.8094], ["O", 0.5123, 0.5065, 0.9642], ["O", 0.8691, 0.9915, 0.8483], ["O", 0.2713, 0.8067, 0.6931], ["Y", 0.9358, 0.0238, 0.8025], ["Y", 0.1862, 0.2063, 0.9308], ["O", 0.8229, 0.1573, 0.9652], ["O", 0.4121, 0.4121, 0.9115], ["O", 0.8294, 0.314, 0.7519], ["O", 0.5573, 0.2077, 0.9087], ["O", 0.8968, 0.0333, 0.7263], ["O", 0.2873, 0.1131, 0.7101], ["O", 0.337, 0.164, 0.6429], ["O", 0.8416, 0.5127, 0.9058], ["O", 0.8313, 0.1606, 0.6483], ["Ho", 0.1665, 0.4951, 0.6761], ["O", 0.1698, 0.34, 0.6442], ["Y", 0.8087, 0.9793, 0.9369], ["Y", 0.9943, 0.7225, 0.9345], ["Y", 0.3794, 0.4162, 0.8643], ["O", 0.5432, 0.654, 0.7684], ["O", 0.0339, 0.5426, 0.7075], ["O", 0.671, 0.799, 0.9066], ["Ho", 0.7743, 0.3008, 0.6751], ["Ho", 0.0792, 0.9697, 0.7344], ["O", 0.396, 0.6344, 0.8755], ["O", 0.647, 0.817, 0.9649], ["O", 0.1829, 0.4932, 0.7604]]}, "definitions": "The barrier for holes is the channel's valence edge less the insulator's, and that for electrons is the insulator's conduction edge less the channel's. By our own rule, the glass's valence edge passes over one filled level for every 20 anions, which in oxides usually puts it 0.2 to 0.7 eV under the highest, and with nitrogen can put it further. Its conduction edge passes over up to as many empty levels that are spread over fewer than ten atoms.", "notes_on_the_results": {"caveats": ["Half or more of this design's stacks partly crystallised, so its mean barriers aren't those of a wholly amorphous insulator."]}, "run_times": ["r²SCAN and HSE06 on the channel's crystal in our DFT code (8 atoms): 8 s on 16 vCPUs (Intel Xeon).", "melt, quench and vibrations of the glass with PET-MAD, 6 runs (100 atoms): 1,617 to 1,989 s each on 4 vCPUs (Intel Xeon).", "r²SCAN relaxation of the glass in our DFT code, 6 runs (100 atoms): 175 to 1,210 s each on 16 vCPUs (Intel Xeon).", "levels of the glass in our DFT code, once with HSE06 and twice with dielectric-dependent PBE0, 6 runs (100 atoms): 200 to 549 s each on 16 vCPUs (AMD EPYC, Intel Xeon).", "melt and quench of the insulator on the channel with PET-MAD, 10 runs (270 atoms): 1,146 to 2,612 s each on 16 vCPUs (AMD EPYC).", "r²SCAN relaxation of the stack in our DFT code, 10 runs (366 atoms): 250 to 717 s each on 16 vCPUs (Intel Xeon)."]}